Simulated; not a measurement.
{"formula": "Fe2B", "space_group": "I4/mcm", "property": "thermal expansion", "method": {"name": "harmonic phonons by finite displacements in r²SCAN", "program": "Our DFT code for the forces and phonopy 4.13 for the interpolation, with our own scripts for the force constants and sums", "known_error": "In our tests of r²SCAN, 11 of 136 crystals with a measured structure had an imaginary mode, and in 7 crystals whose lowest mode was at 20i to 73i cm⁻¹, VASP's lay within 9 cm⁻¹ of it."}, "notes": ["The electrons are smeared by 0.15 eV, which weakens any anomaly that comes from the Fermi surface.", "The k-points can move a metal's low modes far: in our tests a denser mesh raised one by half in one metal, and made a large imaginary one real in another.", "The remaining notes are on the crystal's structure and ground state.", "r²SCAN can give a metal moments that are too large, or that the real one lacks, and can choose the wrong order."], "caution": "The crystal's structure or ground state is in some doubt; see the notes after the results.", "values": {"mean_linear_expansion_at_300_K_1e-6_per_K": null}, "structure": {"cell": {"a": 5.095, "c": 4.231}, "sites": [["Fe", "8h", 0.1676, 0.6676, 0], ["B", "4a", 0, 0, 0.25]], "relaxed_in": "r²SCAN", "starting_structure": "a measured one from the Crystallography Open Database"}, "ground_state": {"method": "r²SCAN", "program": "our DFT code", "energy_above_hull_meV_per_atom": 0, "magnetic_order": "ferromagnetic"}, "notes_on_the_results": {"notes": ["No expansion was calculated, since the quasi-harmonic approximation needs every phonon to be real.", "There are imaginary modes at 1 of the 4 wavevectors that were calculated. The lowest calculated mode is 124i cm⁻¹ at Γ. It has 62% of its kinetic energy on Fe and 38% on B. B moves furthest. So in r²SCAN the crystal would distort at 0 K, but that functional can invent such a mode in a magnetic metal. In our test it gave a stable ferromagnet (hcp Co) a mode of about 250i cm⁻¹ in two codes, where PBEsol has a real one at 266 cm⁻¹. Only one calculated wavevector has an imaginary mode, and a large one, as in that test. So it may well be invented, and no number here counts as a value.", "The remaining notes are on the crystal's structure and ground state.", "Learned potentials relaxed some other structures of this formula and put them higher, and DFT didn't calculate them, so one may still be lower."]}, "run_times": {"this_property": ["Our DFT code, r²SCAN single point (6 atoms, 1,536 k-points, spin-polarised): 57 s on 4 vCPUs (Intel Xeon).", "Our DFT code, r²SCAN single point, 14 runs (spin-polarised): from 52 s (6 atoms, 1,536 k-points) to 5.0 min (12 atoms, 768 k-points) on 16 vCPUs, summing to 40 min.", "phonopy, phonon spectrum and thermal properties from given force constants (6 atoms): 2 s on 4 vCPUs (AMD EPYC).", "phonopy, phonon density of states from given force constants (6 atoms): 1 s on 4 vCPUs (AMD EPYC).", "Together these used 11 vCPU-hours."]}}